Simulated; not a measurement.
{"reaction": "[TiO(H₂O)₅]²⁺ + C₆H₈O₇ ⇌ [Ti(C₆H₇O₇)(OH)(H₂O)₃]²⁺ + 2 H₂O", "what": "Exchange of hydroxide, oxide or water for C₆H₈O₇, to give Ti(IV) with 1 × citrate, at a net charge of +2", "ligand": {"name": "citrate", "as_a_neutral_molecule": "C₆H₈O₇", "SMILES_without_its_movable_protons,_and_with_its_donors_numbered": "[O-:1]C(CC([O-:4])=[O:5])(CC([O-:6])=[O:7])C([O-:2])=[O:3]"}, "about": "An equilibrium in water at 25 °C and infinite dilution, of the sort that decides what wet etches, cleans and polishes dissolve and keep in solution. A complex here has one central atom, and is given in its lowest form found, with whatever number of bound waters that has. Ions and ligands are crossed to fill series, so many of these species would really precipitate, polymerise or react further, or form too slowly to be seen, and none of that is considered.", "series": ["Exchange of hydroxide, oxide or water for C₆H₈O₇, to give M(IV) with 1 × citrate, at a net charge of +2", "Exchange of hydroxide, oxide or water for L, with a charge of 0, to give Ti(IV) with 1 × L, at a net charge of +2", "Exchange of hydroxide, oxide or water for C₆H₈O₇, to give Ti(IV) with n × citrate, at a net charge of +2", "Exchange of hydroxide, oxide or water for C₆H₈O₇, to give Ti(IV) with 1 × citrate, at a net charge of q"], "method": {"solvent": "There are two models of the water, both inside a continuum. The fuller one gives each solute 12 explicit outer waters, beyond any that are bound to its centre. The other has no outer waters. The continuum has no hydrogen bonds, and hydrates small or highly charged ions too weakly, so without outer waters a reaction that neutralises charge is often too favourable by many powers of ten.", "structures": "The learned potential OrbMol-v2, with a cheap continuum and corrections from DFT, searched the number of bound waters, the donors, the protons' places, the shape and the conformation. The lowest forms were then relaxed in B3LYP-D4 by PySCF, in C-PCM water with SMD's radii, with def2-SVP on H to F, def2-TZVP on heavier atoms (less the main groups' f functions), and diffuse functions on N, chalcogens and halogens. They were ranked by their free energy in ωB97M-V, the main method, less 8 kJ/mol for each bound water, which is our estimate of its gain from outer waters. The lowest was given outer waters, as were any close second and any likely form with one or two more bound waters, which may last only among outer ones. The lowest of those was then taken, by that method and the potential's vibrations, or by DFT's own where those were in doubt. It's used in every method. The model with no outer waters uses the form from which that cluster was begun, which needn't be its own lowest. Except under its clusters, a species is described below as it is with no outer waters.", "outer_waters": "The learned potential searched about 250 arrangements of the outer waters on that form, and B3LYP-D4 relaxed the whole of the likeliest cluster in which the solute keeps its protons and ligands. Its vibrations are from one-sided differences of DFT's forces, less the potential's estimate of their anharmonic error. A solute X has the chemical potential of X(H₂O)₁₂, less that of (H₂O)₁₂ at a twelfth of the liquid's concentration. One minimum so stands for the liquid's many arrangements. Bound waters may come off as it relaxes, which leaves more than 12 outer ones, and those further ones are subtracted at water's own chemical potential. The solute's conformation isn't searched again among the waters, so it may keep an inner hydrogen bond that they would really open. A free ligand, or an ion with only water's ligands, usually has the mean of two or three independent searches. Any CCSD(T) value with outer waters is ωB97M-V's, plus what CCSD(T) changes in the reaction without them, in which each proton is for this counted as H₃O⁺ less H₂O. There is none if a species has another form among the waters.", "free_energies": "All methods share the terms for nuclear motion: a rigid rotor with B3LYP-D4's unscaled harmonic vibrations, from differences of its forces, with Grimme's free-rotor entropy for modes under about 100 cm⁻¹. Small imaginary wavenumbers, which waters' nearly free turns often give, count as real. The terms include the spin's multiplicity and the symmetry number, which for a complex and its clusters is that of its donors on the nearest ideal polyhedron, halved if it's chiral and its ligand isn't. A linear complex has the whole molecule's, if that is larger. Other forms, conformers and orbital degeneracy aren't counted. Solutes are at 1 mol/L, and water is the pure liquid.", "stand_ins": "So it searched again, with a closed-shell element standing in for the centre, for the outer waters of [TiO(H₂O)₅]²⁺, and for the outer waters of [Ti(C₆H₇O₇)(OH)(H₂O)₃]²⁺. DFT relaxed both results with the real element, and the second was taken if it was clearly lower or a new form.", "open_forms": "Where one of the free ligand's lowest forms was closed by a hydrogen bond from an acidic OH, its open conformers were searched too, and the lowest was also given outer waters, unless it lay far higher.", "energies": "Final energies are single points by PySCF, in the def2-TZVPD basis with density fitting, in SMD's continuum of water at 25 °C, with SMD18's radii for Br and I and at least 2 Å for each metal. Elements past Kr have def2's scalar-relativistic core potentials, and there is no other relativity, no spin–orbit coupling and no counterpoise correction. The second continuum is C-PCM, with 1.2 times the van der Waals radii (1.32 Å for H, and at least 2.4 Å for metals) and no surface tensions. The values in a vacuum are on the same structures. There most ions with two or more negative charges don't bind their last electrons, which only the basis holds in.", "water": "With outer waters, a water molecule's chemical potential is the step from (H₂O)₁₂ to (H₂O)₁₃, by the means of about 16 searches of each. Without them, it's that of one molecule in the continuum, at 55.34 mol/L.", "properties": "Charges, spins and Wiberg's bond orders are of ωB97M-V's orbitals in SMD, in intrinsic atomic orbitals that are built on the free atoms' Hartree–Fock orbitals. The frontier levels are that calculation's too, where the lowest empty one is often a diffuse state, and the dipole is about the centre of mass.", "tests": "Of 464 species that were searched again with twice the starts, 13 came out over 14 kJ/mol lower with outer waters, which is 2.5 powers of ten in a constant, and 13 as much higher. The largest fall was 25 kJ/mol. Of 925 searches of outer waters on ions that had several, 1 ended over 25 kJ/mol above their middle one, or the lower of two. Such a stray is left out, but wouldn't be noticed in a complex with a ligand, which nearly always has only one. In 189 reactions with no outer waters, ωB97M-V/def2-QZVPPD was 2.9 kJ/mol from the main method on average (4.2% of their free energies' mean size). In 189 reactions with no outer waters, ωB97M-V by Psi4 was 0.9 kJ/mol from the main method on average (1.3% of their free energies' mean size).", "runs": "The runs below include those on rival forms, whose warnings needn't apply to the forms that are used."}, "results": [{"model": "with 12 outer waters", "equation": "[TiO(H₂O)₅]²⁺ + C₆H₈O₇ ⇌ [Ti(C₆H₇O₇)(OH)(H₂O)₃]²⁺ + 2 H₂O", "known_error": "We found too few measured constants of this sort to check it. As a rough guide, this is the check of our binding constants. Against 553 binding constants that were measured, or follow from measured constants, ωB97M-V's values with 12 outer waters were 2.5 powers of ten off on average (50% of their mean size), with a mean error of +1.8.", "scatter": "Independent searches of one solute's outer waters scatter by about 6 kJ/mol, which here is a standard deviation of about 1.4 in the value.", "log₁₀ K of exchange": {"ωB97M-V": 1.2, "PBE0-D3(BJ)": 2.8, "r²SCAN-D4": 3.1}, "agreement": "The 3 methods agree in sign, and span 1.9, or 158% of ωB97M-V's value. They share the structures and the model of the water, whose errors aren't in that spread."}, {"model": "with no outer waters", "equation": "[TiO(H₂O)₅]²⁺ + C₆H₈O₇ ⇌ [Ti(C₆H₇O₇)(OH)(H₂O)₃]²⁺ + 2 H₂O", "known_error": "We found too few measured constants of this sort to check it. As a rough guide, this is the check of our binding constants. Against 553 binding constants that were measured, or follow from measured constants, ωB97M-V's values with no outer waters were 9.3 powers of ten off on average (185% of their mean size), with a mean error of +9.3.", "log₁₀ K of exchange": {"ωB97M-V": 0.0, "PBE0-D3(BJ)": 2.2, "r²SCAN-D4": 2.7, "LC-ωPBE-D3(BJ)": 0.3}, "agreement": "The 4 methods agree in sign, and span 2.7. They share the structures and the model of the water, whose errors aren't in that spread.", "in_another_continuum": {"ωB97M-V in C-PCM": 1.4}}], "free_energy's_parts_kJ_per_mol": {"ωB97M-V energy in a vacuum": -120.7, "ωB97M-V SMD solvation": 121.0, "B3LYP-D4 nuclear motion, with spin and symmetry": -0.1, "total with no outer waters": 0.2, "ωB97M-V change to the model with outer waters": -7.2, "total with 12 outer waters": -7.0}, "species": [{"species": "[TiO(H₂O)₅]²⁺", "spin": "singlet", "coordination_number": 6, "shape": "octahedral", "opposite_each_other": ["H₂O and H₂O", "H₂O and H₂O", "H₂O and O"], "bonds_to_the_centre": [{"donor": "O", "B3LYP-D4_lengths_Å": [1.616], "ωB97M-V_bond_orders": [2.12]}, {"donor": "H₂O", "B3LYP-D4_lengths_Å": [2.069, 2.074, 2.078, 2.078, 2.309], "ωB97M-V_bond_orders": [0.4, 0.4, 0.39, 0.39, 0.18]}], "ωB97M-V_charges_e": {"Ti": 1.46, "H₂O, on average": 0.22, "O": -0.54}, "most_positive_proton": {"on": "O", "ωB97M-V_charge_e": 0.457, "B3LYP-D4_bond_length_Å": 0.972}, "ωB97M-V_levels_eV": {"highest filled": -12.238, "lowest empty": -0.121}, "ωB97M-V_dipole_D": 10.23, "ωB97M-V_SMD_solvation_energy_kJ_per_mol": -983.9, "B3LYP-D4_zero_point_energy_kJ_per_mol": 331.2, "symmetry_number": 4, "searched": {"relaxations by the learned potential": 264, "constitutions ranked by DFT": 16, "forms that DFT began to relax": 6}, "other_forms": [{"form": "[Ti(OH)₂(H₂O)₄]²⁺", "spin": "singlet", "shape": "octahedral", "donors": {"H₂O": 4, "OH": 2}, "free_energy_above_it_with_no_outer_waters_kJ_per_mol": {"ωB97M-V": 10.5, "PBE0-D3(BJ)": 5.5, "r²SCAN-D4": -2.2, "LC-ωPBE-D3(BJ)": 15.5}}, {"form": "[TiO(H₂O)₆]²⁺", "spin": "singlet", "shape": "pentagonal bipyramidal", "donors": {"O": 1, "H₂O": 6}, "free_energy_above_it_with_no_outer_waters_kJ_per_mol": {"ωB97M-V": 32.3, "PBE0-D3(BJ)": 35.7, "r²SCAN-D4": 27.1, "LC-ωPBE-D3(BJ)": 39.4}}], "forms_compared_with_outer_waters": {"about": "Each is from its own search, and as DFT left it. Their free energies are by ωB97M-V and the learned potential's vibrations, and are unsure by about 10 kJ/mol. ", "forms": [{"form": "[TiO(H₂O)₅]²⁺", "spin": "singlet", "shape": "octahedral", "donors": {"H₂O": 5, "O": 1}, "free_energy_kJ_per_mol": 0}, {"form": "[Ti(OH)₂(H₂O)₄]²⁺", "spin": "singlet", "shape": "octahedral", "donors": {"H₂O": 4, "OH": 2}, "free_energy_kJ_per_mol": 2}, {"form": "[TiO(H₂O)₆]²⁺", "spin": "singlet", "shape": "pentagonal bipyramidal", "donors": {"H₂O": 6, "O": 1}, "free_energy_kJ_per_mol": 41}]}, "its_clusters_with_outer_waters": [{"hydrogen_bonds_given_to_the_outer_waters": 9, "hydrogen_bonds_taken_from_them": 2, "ωB97M-V_charge_on_them_e": 0.73, "B3LYP-D4_bonds_to_the_centre_Å": {"O": [1.625], "H₂O": [2.032, 2.038, 2.077, 2.08, 2.508]}, "ωB97M-V_chemical_potential_less_that_with_no_outer_waters_kJ_per_mol": -43.9}, {"hydrogen_bonds_given_to_the_outer_waters": 10, "hydrogen_bonds_taken_from_them": 2, "ωB97M-V_charge_on_them_e": 0.79, "B3LYP-D4_bonds_to_the_centre_Å": {"O": [1.629], "H₂O": [2.034, 2.04, 2.065, 2.065, 2.54]}, "ωB97M-V_chemical_potential_less_that_with_no_outer_waters_kJ_per_mol": -38.7}]}, {"species": "C₆H₈O₇", "spin": "singlet", "the_ligands'_movable_protons_are_on": {"alcohol O": 1, "carboxyl O (like atom 4)": 2, "carboxyl O (like atom 2)": 1}, "most_positive_proton": {"on": "O", "ωB97M-V_charge_e": 0.437, "B3LYP-D4_bond_length_Å": 0.977}, "ωB97M-V_most_negative_donor's_charge_e": -0.63, "ωB97M-V_levels_eV": {"highest filled": -10.718, "lowest empty": 0.805}, "ωB97M-V_dipole_D": 6.27, "ωB97M-V_SMD_solvation_energy_kJ_per_mol": -93.7, "B3LYP-D4_zero_point_energy_kJ_per_mol": 398.0, "symmetry_number": 1, "searched": {"relaxations by the learned potential": 528, "constitutions ranked by DFT": 5, "forms that DFT began to relax": 12}, "other_forms": [{"form": "C₆H₈O₇", "spin": "singlet", "the_ligands'_movable_protons_are_on": {"alcohol O": 1, "carboxyl O (like atom 4)": 2, "carboxyl O (like atom 2)": 1}, "conformation": "closed by a hydrogen bond from an acidic OH to another of its oxygens", "free_energy_above_it_with_no_outer_waters_kJ_per_mol": {"ωB97M-V": 4.2, "PBE0-D3(BJ)": 1.1, "r²SCAN-D4": 2.1, "LC-ωPBE-D3(BJ)": 2.2}}], "forms_compared_with_outer_waters": {"about": "Each is from its own search, and as DFT left it. Their free energies are by ωB97M-V and the learned potential's vibrations, and are unsure by about 10 kJ/mol. ", "forms": [{"form": "C₆H₈O₇", "spin": "singlet", "the_ligands'_movable_protons_are_on": {"alcohol O": 1, "carboxyl O (like atom 4)": 2, "carboxyl O (like atom 2)": 1}, "free_energy_kJ_per_mol": 0}, {"form": "C₆H₈O₇", "spin": "singlet", "the_ligands'_movable_protons_are_on": {"alcohol O": 1, "carboxyl O (like atom 4)": 2, "carboxyl O (like atom 2)": 1}, "conformation": "closed by a hydrogen bond from an acidic OH to another of its oxygens", "free_energy_kJ_per_mol": 3}]}, "its_clusters_with_outer_waters": [{"hydrogen_bonds_given_to_the_outer_waters": 3, "hydrogen_bonds_taken_from_them": 6, "ωB97M-V_charge_on_them_e": 0.13, "ωB97M-V_chemical_potential_less_that_with_no_outer_waters_kJ_per_mol": -11.0}, {"hydrogen_bonds_given_to_the_outer_waters": 3, "hydrogen_bonds_taken_from_them": 5, "ωB97M-V_charge_on_them_e": 0.15, "ωB97M-V_chemical_potential_less_that_with_no_outer_waters_kJ_per_mol": -15.3}, {"hydrogen_bonds_given_to_the_outer_waters": 3, "hydrogen_bonds_taken_from_them": 6, "ωB97M-V_charge_on_them_e": 0.14, "ωB97M-V_chemical_potential_less_that_with_no_outer_waters_kJ_per_mol": -0.6}]}, {"species": "[Ti(C₆H₇O₇)(OH)(H₂O)₃]²⁺", "spin": "singlet", "coordination_number": 6, "shape": "distorted octahedral", "opposite_each_other": ["H₂O and H₂O", "H₂O and alcohol O of C₆H₇O₇", "OH and carboxyl O (like atom 4) of C₆H₇O₇"], "bonds_to_the_centre": [{"donor": "alcohol O of C₆H₇O₇", "B3LYP-D4_lengths_Å": [1.789], "ωB97M-V_bond_orders": [1.09]}, {"donor": "carboxyl O (like atom 4) of C₆H₇O₇", "B3LYP-D4_lengths_Å": [2.13], "ωB97M-V_bond_orders": [0.31]}, {"donor": "OH", "B3LYP-D4_lengths_Å": [1.771], "ωB97M-V_bond_orders": [1.21]}, {"donor": "H₂O", "B3LYP-D4_lengths_Å": [2.038, 2.083, 2.1], "ωB97M-V_bond_orders": [0.45, 0.4, 0.35]}], "ωB97M-V_charges_e": {"Ti": 1.52, "C₆H₇O₇": 0.04, "H₂O, on average": 0.22, "OH": -0.21}, "the_ligands'_movable_protons_are_on": {"carboxyl O (like atom 4)": 2, "carboxyl O (like atom 2)": 1}, "most_positive_proton": {"on": "O", "ωB97M-V_charge_e": 0.455, "B3LYP-D4_bond_length_Å": 0.973}, "ωB97M-V_levels_eV": {"highest filled": -10.952, "lowest empty": -0.661}, "ωB97M-V_dipole_D": 20.8, "ωB97M-V_SMD_solvation_energy_kJ_per_mol": -895.0, "B3LYP-D4_zero_point_energy_kJ_per_mol": 606.5, "symmetry_number": 1, "searched": {"relaxations by the learned potential": 308, "constitutions ranked by DFT": 32, "forms that DFT began to relax": 9}, "other_forms": [{"form": "[Ti(C₆H₈O₇)(OH)₂(H₂O)₃]²⁺", "spin": "singlet", "shape": "octahedral", "donors": {"carboxyl O (like atom 4) of C₆H₈O₇": 1, "OH": 2, "H₂O": 3}, "the_ligands'_movable_protons_are_on": {"alcohol O": 1, "carboxyl O (like atom 4)": 2, "carboxyl O (like atom 2)": 1}, "free_energy_above_it_with_no_outer_waters_kJ_per_mol": {"ωB97M-V": 33.3, "PBE0-D3(BJ)": 34.9, "r²SCAN-D4": 33.8, "LC-ωPBE-D3(BJ)": 38.4}}, {"form": "[Ti(C₆H₇O₇)(OH)(H₂O)₄]²⁺", "spin": "singlet", "shape": "octahedral", "donors": {"alcohol O of C₆H₇O₇": 1, "H₂O": 4, "OH": 1}, "the_ligands'_movable_protons_are_on": {"carboxyl O (like atom 4)": 2, "carboxyl O (like atom 2)": 1}, "free_energy_above_it_with_no_outer_waters_kJ_per_mol": {"ωB97M-V": 33.9, "PBE0-D3(BJ)": 31.6, "r²SCAN-D4": 32.7, "LC-ωPBE-D3(BJ)": 35.2}}], "B3LYP-D4_harmonic_wavenumbers_cm⁻¹": "28 46 52 64 88 96 112 115 132 153 166 169 178 185 194 213 224 228 242 259 271 287 306 315 335 344 352 367 382 391 404 433 467 479 493 521 547 583 602 610 632 656 668 672 678 700 734 762 798 825 884 889 943 949 984 1077 1090 1141 1169 1192 1206 1225 1276 1321 1335 1372 1394 1397 1413 1476 1546 1569 1585 1658 1741 1759 3068 3086 3155 3165 3167 3651 3677 3693 3723 3726 3764 3772 3801 3804", "B3LYP-D4_atoms_Å": "Ti 0.000 0.000 0.000; O 0.763 -0.423 1.562; C 0.759 -0.062 2.917; C 2.157 -0.347 3.492; C 2.647 -1.762 3.289; O 3.808 -2.044 3.064; O 1.687 -2.678 3.413; C 0.453 1.450 3.063; C -0.740 1.905 2.273; O -0.989 1.517 1.122; O -1.498 2.782 2.868; C -0.354 -0.856 3.646; O -0.237 -0.801 4.956; O -1.272 -1.420 3.077; H 2.876 0.330 3.015; H 2.168 -0.139 4.573; H 1.314 2.006 2.654; H 0.340 1.729 4.117; O -1.341 0.748 -1.433; O -1.563 -1.217 0.477; O 1.263 1.595 -0.448; O 0.835 -1.001 -1.198; H -1.080 0.758 -2.370; H -2.460 -1.041 0.146; H 0.934 -0.995 -2.166; H 1.695 1.612 -1.319; H -0.978 -1.271 5.387; H 2.051 -3.575 3.287; H -2.230 3.070 2.284; H 1.008 2.509 -0.234; H -1.858 1.555 -1.265; H -1.596 -1.374 1.465", "its_clusters_with_outer_waters": [{"hydrogen_bonds_given_to_the_outer_waters": 9, "hydrogen_bonds_taken_from_them": 1, "ωB97M-V_charge_on_them_e": 0.89, "B3LYP-D4_bonds_to_the_centre_Å": {"alcohol O of C₆H₇O₇": [1.824], "carboxyl O (like atom 4) of C₆H₇O₇": [2.128], "OH": [1.753], "H₂O": [2.04, 2.075, 2.076]}, "ωB97M-V_chemical_potential_less_that_with_no_outer_waters_kJ_per_mol": -75.5}], "the_first_cluster's_B3LYP-D4_atoms_Å": "Ti 0.000 0.000 0.000; O 0.672 -0.039 1.695; C 0.324 0.344 2.994; C 1.616 0.699 3.757; C 2.667 -0.387 3.691; O 3.829 -0.169 3.381; O 2.214 -1.583 4.021; C -0.597 1.596 2.976; C -1.775 1.432 2.062; O -1.654 0.979 0.913; O -2.935 1.796 2.516; C -0.440 -0.818 3.678; O -0.682 -0.615 4.938; O -0.814 -1.807 3.049; H 2.038 1.612 3.321; H 1.384 0.896 4.814; H -0.005 2.434 2.575; H -0.925 1.854 3.989; O -1.303 0.181 -1.606; O -1.148 -1.677 0.418; O 0.617 1.900 -0.413; O 1.254 -0.776 -0.947; H -0.876 0.213 -2.508; H -2.135 -1.588 0.283; H 1.602 -1.016 -1.859; H 1.036 2.036 -1.313; H -1.274 -1.345 5.376; H 2.935 -2.291 3.953; H -3.659 1.600 1.815; H -0.065 2.638 -0.312; H -1.999 0.894 -1.578; H -1.025 -1.854 1.388; O -1.235 3.755 -0.249; H -1.976 3.301 -0.718; H -1.036 4.544 -0.776; O 1.613 2.234 -2.853; H 0.979 1.690 -3.380; H 1.521 3.144 -3.175; O -4.923 -2.951 2.219; H -5.400 -3.729 1.886; H -5.592 -2.440 2.703; O -4.610 1.143 0.654; H -5.568 1.217 0.786; H -4.414 0.181 0.498; O 2.138 -1.253 -3.370; H 2.461 -2.134 -3.615; H 2.899 -0.620 -3.472; O 3.910 0.773 -3.405; H 3.183 1.417 -3.234; H 4.283 1.031 -4.261; O 4.013 -3.497 3.906; H 3.787 -4.166 3.238; H 4.883 -3.161 3.633; O -3.819 -1.429 0.220; H -4.231 -2.006 0.911; H -4.157 -1.762 -0.627; O -3.131 2.151 -1.440; H -3.785 1.868 -0.757; H -3.644 2.396 -2.225; O -2.162 -2.354 6.088; H -2.534 -2.905 5.348; H -2.923 -1.917 6.502; O -0.011 0.315 -3.933; H -0.458 0.263 -4.792; H 0.688 -0.381 -3.929; O -2.725 -3.698 3.821; H -3.528 -3.459 3.309; H -2.026 -3.109 3.467"}], "run_times": ["a search by a learned potential (OrbMol-v2, with a cheap continuum), with single points by B3LYP-D4 in C-PCM water in PySCF, 2 runs (3 to 20 atoms): 18 to 161 s each on 8 vCPUs (AMD EPYC, Intel Xeon).", "relaxation of the likeliest forms by B3LYP-D4 in C-PCM water, in PySCF, 4 runs (17 to 21 atoms): 244 to 549 s each on 8 vCPUs (AMD EPYC).", "a search by a learned potential (OrbMol-v2, with a cheap continuum), with single points and forces by B3LYP-D4 in C-PCM water in PySCF (20 atoms): 174 s on 8 vCPUs (Intel Xeon).", "relaxation of the likeliest forms by B3LYP-D4 in C-PCM water, in PySCF (3 atoms): 17 s on 4 vCPUs (AMD EPYC).", "vibrations by B3LYP-D4 in C-PCM water, in PySCF (3 atoms): 5 s on 4 vCPUs (AMD EPYC).", "def2-TZVPD single points in PySCF, in four functionals in SMD water, and in ωB97M-V also in C-PCM and a vacuum, 13 runs (3 to 21 atoms): 11 to 1,113 s each on 4 vCPUs (AMD EPYC, Intel Xeon).", "vibrations by B3LYP-D4 in C-PCM water, in PySCF, 6 runs (17 to 21 atoms): 204 to 479 s each on 16 vCPUs (AMD EPYC).", "a search for forms with more bound waters by a learned potential (OrbMol-v2, with a cheap continuum), with single points by B3LYP-D4 in C-PCM water in PySCF, 2 runs (20 to 35 atoms): 55 to 191 s each on 8 vCPUs (AMD EPYC).", "a search of outer waters by a learned potential (OrbMol-v2, with a cheap continuum), 14 runs (53 to 71 atoms): 679 to 2,276 s each on 32 vCPUs (AMD EPYC, Intel Xeon).", "relaxation with outer waters by B3LYP-D4 in C-PCM water, in PySCF, 18 runs (53 to 57 atoms): 634 to 1,693 s each on 16 vCPUs (AMD EPYC, Intel Xeon).", "a search of outer waters by a learned potential (OrbMol-v2, with a cheap continuum), with a closed-shell stand-in for the centre, 8 runs (53 to 71 atoms): 1,155 to 2,532 s each on 32 vCPUs (AMD EPYC, Intel Xeon).", "def2-TZVPD single points in PySCF, in three functionals in SMD water, 6 runs (53 to 56 atoms): 1,061 to 1,744 s each on 16 vCPUs (AMD EPYC, Intel Xeon).", "vibrations with outer waters by B3LYP-D4 in C-PCM water, in PySCF, 18 runs (53 to 68 atoms): 1,590 to 8,396 s each on 32 vCPUs (AMD EPYC, Intel Xeon).", "a search by a learned potential (OrbMol-v2, with a cheap continuum), with single points by B3LYP-D4 in C-PCM water in PySCF (21 atoms): 308 s on 16 vCPUs (AMD EPYC).", "a search by a learned potential (OrbMol-v2, with a cheap continuum), with single points and forces by B3LYP-D4 in C-PCM water in PySCF, 2 runs (21 to 38 atoms): 368 to 1,701 s each on 16 vCPUs (AMD EPYC).", "def2-TZVPD single points in PySCF, in three functionals in SMD water, 6 runs (57 atoms): 830 to 1,025 s each on 32 vCPUs (AMD EPYC, Intel Xeon).", "relaxation of the likeliest forms by B3LYP-D4 in C-PCM water, in PySCF (35 atoms): 2,027 s on 16 vCPUs (AMD EPYC).", "def2-TZVPD single points in PySCF, in four functionals in SMD water, and in ωB97M-V also in C-PCM and a vacuum, 2 runs (32 atoms): 1,620 to 1,814 s each on 8 vCPUs (AMD EPYC).", "def2-TZVPD single points in PySCF, in four functionals in SMD water, and in ωB97M-V also in C-PCM and a vacuum, 2 runs (35 atoms): 1,152 to 1,279 s each on 16 vCPUs (Intel Xeon).", "vibrations by B3LYP-D4 in C-PCM water, in PySCF, 3 runs (32 to 35 atoms): 1,302 to 2,172 s each on 32 vCPUs (AMD EPYC).", "relaxation with outer waters by B3LYP-D4 in C-PCM water, in PySCF, 4 runs (68 to 71 atoms): 1,799 to 2,365 s each on 32 vCPUs (AMD EPYC).", "def2-TZVPD single points in PySCF, in three functionals in SMD water, 2 runs (68 to 71 atoms): 1,162 to 1,331 s each on 60 vCPUs (AMD EPYC)."]}